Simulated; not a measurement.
{"formula": "YPaN2Se", "space_group": "I4mm", "property": "spin–orbit splittings at the band edges", "method": {"name": "r²SCAN with spin–orbit coupling", "program": "dft", "known_error": "In our tests on 11 semiconductors with no atom heavier than tellurium, r²SCAN's split-off energies were typically 5% under the measured ones (in Carrier and Wei, arXiv:cond-mat/0403409), while its gaps are usually too narrow, and its spin splittings have had only one test against measurement (Sakano et al., arXiv:1205.3005)."}, "notes": ["The bands, and so the gap, were made self-consistent with spin–orbit coupling, with no atom moved.", "Coordinates of k are in the reciprocal axes of the conventional cell.", "The remaining notes are on the crystal's structure and ground state.", "Few compounds of Pa have been made, so a missing competing phase is likelier than usual.", "The gap in r²SCAN is typically 20 to 30% too narrow, by our tests.", "With spin–orbit coupling a gap in r²SCAN is usually too narrow, so it needn't be nearer the real one than the gap without."], "values": {"r²SCAN_gap_without_the_coupling_eV": 1.94, "r²SCAN_gap_with_the_coupling_eV": 1.74, "valence_top_at": "Γ", "conduction_bottom_at": "near k = (0.01, 0.01, 1)", "valence_spin_splitting_meV": 0, "valence_spin_splitting_coefficient_α_eV_Å": 0.1, "conduction_spin_splitting_meV": 18, "conduction_spin_splitting_coefficient_α_eV_Å": 0.29}, "structure": {"cell": {"a": 3.889, "c": 12.154}, "sites": [["Y", "2a", 0, 0, 0], ["Pa", "2a", 0, 0, 0.3203], ["N", "4b", 0, 0.5, 0.4003], ["Se", "2a", 0, 0, 0.6567]], "relaxed_in": "r²SCAN", "starting_structure": "a calculated one from the Alexandria database"}, "ground_state": {"method": "r²SCAN", "program": "dft", "energy_above_hull_meV_per_atom": 0, "magnetic_order": "none"}, "notes_on_the_results": {"notes": ["Without the coupling, neither edge is a threefold level that lies clear of the other bands, so no split-off energy is given.", "Spins at the valence edge: the band's two branches lie within 1 meV of each other. Near Γ they part by 2αk, with a linear coefficient α of 0.10 eV Å across [0 0 1] and next to nothing along it. The two branches carry next to no spin.", "Spins at the conduction edge: the band's two branches lie 18 meV apart. The edge lies 0.032 Å⁻¹ from the zone-boundary point k = (0, 0, 1), where time reversal makes them meet, and 4.6 meV lower than the band there. Near that point they part by 2αk, with a linear coefficient α of 0.29 eV Å across [0 0 1] and next to nothing along it. The spins circle round the point at right angles to k, in Rashba's pattern. Their component along any one axis makes up at most 50% of their squared length, with each direction of k weighted by its splitting squared. Rashba's pattern makes up 100% of the spins' squared length, with the same weights."]}, "run_times": {"this_property": ["r²SCAN+SOC single point with band energies (5 atoms, 100 k-points, with a search for the band edges over many further k-points): 9 s on 16 vCPUs (AMD EPYC)."]}}